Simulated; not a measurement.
{"formula": "LaCrB4", "space_group": "Pbam", "property": "magnetic ground state among collinear orders", "method": {"name": "r²SCAN", "program": "dft", "known_error": "On metals of V to Ni other than oxides and halides in our tests, it told rightly whether a magnet has a net moment or is an antiferromagnet in 82 of 96, made strong magnets' net moments 14% too large on average, and gave moments to 13 of 22 that have no magnetic order. Its competing phases and elements may have used any of our builds. Put on one zero, their energies agreed within 0.13 meV per atom in nine of ten, but about one magnetic run in fifty ended in another state."}, "notes": ["The moments are spins alone, and a site's is that within a sphere whose radius is about 0.4 of its atom's shortest bond.", "A label such as B1 counts that element's sites, in the structure's order.", "r²SCAN puts the magnetic metals Cr, Fe and Co too low in energy beside many of their compounds, so one that has been made can seem unstable, most of all where that element is among its competing phases.", "Plain r²SCAN's moments in the antiferromagnetic metals that we tested were about right where the measured ones are large, but 1 to 2 μB too high where those are about 2 μB or less. Plain r²SCAN also gives moments, small or large, to many metals that have no magnetic order."], "caution": "Some of these results are doubtful; see the notes after them.", "values": {"magnetic_order": "antiferromagnetic", "kind_of_order_is_decided_in_this_method": true, "net_moment_μB_per_formula_unit": 0.0, "site_moments_μB": {"Cr": [1.89, -1.89], "B1": [0.04, -0.04], "B3": [0.04, -0.04], "B4": [0.04, -0.04]}, "list_of_orders": [{"order": "the ground state's order (spins opposed in all of the Cr–Cr pairs at 2.37 Å, none at 3.60 Å, all at 5.02 Å and all at 5.09 Å)", "energy_meV_per_magnetic_atom": -249}, {"order": "spins opposed in all of the Cr–Cr pairs at 2.37 Å, none at 3.60 Å, all at 5.02 Å and none at 5.09 Å", "energy_meV_per_magnetic_atom": -208}, {"order": "spins opposed in all of the Cr–Cr pairs at 2.37 Å, none at 3.60 Å, none at 5.02 Å and half at 5.09 Å", "energy_meV_per_magnetic_atom": -203}, {"order": "spins opposed in half of the Cr–Cr pairs at 2.37 Å, none at 3.60 Å, half at 5.02 Å and half at 5.09 Å (0.3 to 1.7 μB on Cr)", "energy_meV_per_magnetic_atom": -120}, {"order": "parallel spins (0.9 μB on Cr)", "energy_meV_per_magnetic_atom": 0}]}, "structure": {"cell": {"a": 6.135, "b": 11.88, "c": 3.624}, "sites": [["La", "4g", 0.121, 0.152, 0], ["Cr", "4g", 0.1234, 0.4184, 0], ["B", "4h", 0.0238, 0.6854, 0.5], ["B", "4h", 0.1102, 0.5445, 0.5], ["B", "4h", 0.1458, 0.9669, 0.5], ["B", "4h", 0.2274, 0.8196, 0.5]], "relaxed_in": "r²SCAN", "starting_structure": "a guess, made by putting other elements into another crystal's structure, and relaxing or resizing it with learned potentials"}, "ground_state": {"method": "r²SCAN", "program": "dft", "energy_above_hull_meV_per_atom": 39}, "notes_on_the_results": {"notes": ["By their coarse meshes of k-points, the list's energies can be several meV off.", "Spins are opposed in all of the Cr–Cr pairs at 2.46 Å. The spins form alternating (010) layers, 1.9 to 4.0 Å apart.", "This is the lowest state found from 20 collinear starts. The list's distances and energies, per Cr, are from rougher runs with fewer k-points, on the structure relaxed from parallel spins. With the two compared states relaxed and with the full k-points, this state lies 270 meV per Cr below parallel spins. The list leaves out further states, from −102 up."]}}